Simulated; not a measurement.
{"formula": "LiInMo3O8", "space_group": "P3m1", "property": "point defect", "of": {"defect": "Nb on Mo's site"}, "method": {"name": "HSE06 supercell at one k-point, with the atoms held where r²SCAN left them after a search in PBEsol, and corrected for its size", "program": "VASP 6.6.1, with our DFT code for the band gap and the permittivities, and pydefect 0.10.1 for the correction"}, "notes": ["Charges from +1 to −1 were calculated, in a supercell of 78 atoms whose images lie 9.9 Å apart. There, at one mean-value k-point, away from Γ, VASP relaxed twelve defect structures with PBEsol, and then, with r²SCAN, the best at each charge that the defect held. A relaxation stops, often at its first step in the second functional, once it is predicted to gain under 4 meV more in the first or 8 meV in the second, and that gain is counted. One that runs out of steps may have up to 50 meV left. The size correction (after Kumagai and Oba) uses a static permittivity of 8.5 to 16.1 by axis.", "Where Nb has a partly filled d or f shell, its levels are less sure, since its structures and spins come from semilocal functionals, and a hybrid too can misplace such a shell.", "Each charge's spin was chosen at a k-point that splits degenerate levels, and in PBEsol unless another came close there, so a higher one may be the true one. Only the nearest neighbours are listed, so longer bonds may be left out.", "In such a compound of Mo, HSE06's gap may be too wide as well as too narrow, and the levels' depths err with it.", "The remaining notes are on the crystal's structure and ground state.", "The gap in r²SCAN is typically 20 to 30% too narrow, by our tests."], "structure": {"cell": {"a": 5.737, "c": 5.02}, "sites": [["Li", "1a", 0, 0, 0], ["In", "1b", "1/3", "2/3", 0.0331], ["Mo", "3d", 0.813, 0.187, 0.555], ["O", "1a", 0, 0, 0.3604], ["O", "1c", "2/3", "1/3", 0.8352], ["O", "3d", 0.1587, 0.8413, 0.7795], ["O", "3d", 0.5007, 0.4993, 0.3174]], "relaxed_in": "r²SCAN", "starting_structure": "a calculated one from the Materials Project"}, "values": {"host_band_gap_eV": 2.68, "stable_charges": [1, 0, -1], "transition_levels": [{"charges": "+1/0", "above_valence_band_eV": 0.84, "below_conduction_band_eV": 1.84}, {"charges": "0/-1", "above_valence_band_eV": 1.57, "below_conduction_band_eV": 1.11}]}, "ground_state": {"method": "r²SCAN", "program": "our DFT code", "energy_above_hull_meV_per_atom": 0, "magnetic_order": "none"}, "notes_on_the_results": {"notes": ["VASP then ran HSE06 on three of the defect's structures and on the perfect cell, with the atoms held. Those are the states that were stable in r²SCAN or might become so, with any other spin that lay lowest in PBEsol but that neither of the two could hold, and the hybrid hasn't tested any other charge. The valence-band top is the perfect cell's highest level, moved by r²SCAN's step from its k-point to the true top, and the gap of 2.7 eV is HSE06's by our DFT code.", "As the Fermi level rises through the gap, the defect's charge goes from +1 to 0, then −1. (+1/0) lies 0.84 eV above the valence-band top and 1.84 eV below the conduction-band bottom. (0/−1) lies 1.57 eV above the valence-band top and 1.11 eV below the conduction-band bottom.", "Counting from the valence-band top, the study from r²SCAN's energies, in the same gap, has (+1/0) at 0.91 eV; (0/−1) at 1.58 eV.", "At a charge of +1, it has 6 O at 2.00 to 2.11 Å, where Mo had 6 O at 1.96 to 2.10 Å. At a charge of 0, with one unpaired electron and 83% of the atoms' spin on two Mo and one Nb, it has 6 O at 2.02 to 2.10 Å, where Mo had 6 O at 1.96 to 2.10 Å. At a charge of −1, it has 6 O at 2.02 to 2.15 Å, where Mo had 6 O at 1.96 to 2.10 Å."], "on_the_method": {"known_error": "Only two deep acceptors' levels were checked, which were 0.06 and 0.13 eV deeper than measured."}}, "run_times": {"this_property": ["Our DFT code, r²SCAN single point (13 atoms, 80 k-points): 7 s on 4 vCPUs (Intel Xeon).", "Our DFT code, HSE06 single point with band energies (13 atoms, 80 k-points, bands at 2 k-points): 38 s on 16 vCPUs (Intel Xeon).", "Our DFT code, r²SCAN single point with band energies (13 atoms, 150 k-points, bands at 4 k-points): 11 s on 4 vCPUs (Intel Xeon).", "Our DFT code, r²SCAN DFPT Γ-point phonons, permittivity and Born charges with their ground state (13 atoms, 150 k-points, further k-points of its own for the field's response): 49 s on 16 vCPUs (Intel Xeon).", "pydefect, finite-size charge corrections, 12 runs: 2 to 3 s each on 4 vCPUs (AMD EPYC), summing to 28 s.", "Its runs, timed or not, include those on the perfect crystal, and the semilocal search for the defect's structures."]}}